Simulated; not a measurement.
{"formula": "BaRuSb2", "space_group": "Cmcm", "property": "Mössbauer parameters", "of": {"nucleus": "121Sb"}, "method": {"name": "r²SCAN+rVV10", "program": "dft", "known_error": "In our tests its isomer shifts missed 16 measured ones by 0.5 mm/s on average, and its quadrupole couplings missed 83 measured ones of various elements, three of them Sb's, by 10% in the median."}, "notes": ["The parameters are for atoms at rest. Velocities are for the γ ray of 37.13 keV. The coupling is eQVzz, for the ground level's tabulated quadrupole moment Q of −543 mb (Stone, IAEA, INDC(NDS)-0833, 2021). A site's number counts its element's sites in the structure's order.", "The isomer shift is against InSb, from the density at the nucleus by a straight line that is fitted to the measured shifts of 16 sites. In our tests that line put InSb itself at +0.47 mm/s, and not at zero. How well it ranks similar crystals hasn't been tested.", "Spin–orbit coupling is left out, which can move the gradients at and beside Sb. In our tests it moved some heavy elements' by next to nothing, and Bi's in Bi₂Se₃ by over half."], "values": {"sites": {"Sb1": {"isomer_shift_mm_per_s": -0.49, "quadrupole_coupling_mm_per_s": -11.76, "Vzz_1e21_V_per_m2": 26.8, "asymmetry": 0.53, "Vzz_axis": "along c"}, "Sb2": {"isomer_shift_mm_per_s": 1.31, "quadrupole_coupling_mm_per_s": 4.19, "Vzz_1e21_V_per_m2": -9.55, "asymmetry": 0.26, "Vzz_axis": "along b"}}, "mean_isomer_shift_mm_per_s": 0.41}, "structure": {"cell": {"a": 4.818, "b": 18.463, "c": 4.872}, "sites": [["Ba", "4c", 0, 0.1061, 0.25], ["Ru", "4c", 0, 0.3124, 0.25], ["Sb", "4c", 0, 0.45, 0.25], ["Sb", "4c", 0, 0.7486, 0.25]], "relaxed_in": "r²SCAN+rVV10", "starting_structure": "a calculated one from the Alexandria database"}, "ground_state": {"method": "r²SCAN+rVV10", "program": "dft", "energy_above_hull_meV_per_atom": 86, "magnetic_order": "none"}, "notes_on_the_results": {"notes": ["By Löwdin's projections, Sb1's valence shell holds 1.59 s and 3.40 p electrons, of which the p orbital along the axis of Vzz holds 0.99 electrons, and the two across it 1.21 each on average; Sb2's valence shell holds 1.50 s and 3.30 p electrons, of which the p orbital along the axis of Vzz holds 1.20 electrons, and the two across it 1.05 each on average. These counts move charge from anions to cations, so they compare only between sites with like neighbours, and to about 0.03 electron. In our tests such counts followed large changes of a gradient, but not always those of about 10%. In a few test crystals an s electron was worth about −19 mm/s of shift, and a p electron +1."]}, "run_times": {"this_property": ["r²SCAN+rVV10 single point with electric field gradients, 2 runs (8 atoms): 9 s (1,080 k-points) and 18 s (1,944 k-points) on 16 vCPUs (AMD EPYC).", "r²SCAN+rVV10 single point (8 atoms, 400 k-points): 48 s on 4 vCPUs (Intel Xeon).", "Together these used 10 vCPU-minutes."]}}